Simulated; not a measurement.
{"formula": "GdInSe2", "space_group": "R-3m", "property": "refractive index and optical absorption", "method": {"name": "r²SCAN+rVV10 by independent particles, moved to HSE06's gap, without excitons, local fields, phonons or spin–orbit coupling", "program": "dft", "known_error": "We have no test on magnets, and in our tests on 54 other crystals with direct gaps over 1.2 eV, it missed the refractive index measured below the gap by 3% on average."}, "notes": ["In a magnet one shift for all transitions is crude, and those within an ion's own shell, which colour many such crystals, are missing. r²SCAN+rVV10 misplaces the f levels of Gd, so the transitions from or to them are unreliable.", "Spin–orbit coupling, which is left out, may change the gap and this spectrum.", "The onsets share the error of HSE06's gap. In our tests on 150 semiconductors to which it gave 1 to 4 eV, HSE06 missed the measured gap by 0.3 eV on average, and was up to about 1 eV too narrow in ionic ones.", "The remaining notes are on the crystal's structure and ground state.", "r²SCAN+rVV10 can choose the wrong magnetic order, or give one to a crystal that really has none."], "caution": "Some of these results are doubtful; see the notes after them.", "values": {"refractive_index_at_long_wavelengths": 2.94, "electronic_permittivity": 8.65, "refractive_index_at_589_nm": 3.48, "refractive_index_at_589_nm_by_polarisation": {"across c": 3.35, "along c": 3.72}, "birefringence_at_long_wavelengths": 0.147, "birefringence_at_589_nm": 0.373, "abbe_number": null, "onset_of_direct_absorption_at_1_per_μm_eV": 2.06, "onset_above_band_gap_eV": 0.91, "onset_of_direct_absorption_at_10_per_μm_eV": 2.63, "direct_absorption_at_589_nm_per_μm": 1.6, "efficiency_of_an_ideal_solar_cell_0.5_μm_thick_by_direct_absorption_percent": 12.2}, "structure": {"cell": {"a": 4.146, "c": 23.002}, "sites": [["Gd", "3a", 0, 0, 0], ["In", "3b", 0, 0, 0.5], ["Se", "6c", 0, 0, 0.2628]], "relaxed_in": "r²SCAN+rVV10", "starting_structure": "a calculated one, made by putting other elements into a structure from the Materials Project or the Crystallography Open Database and relaxing it with the learned potential PET-OMat"}, "ground_state": {"method": "r²SCAN+rVV10", "program": "dft", "energy_above_hull_meV_per_atom": 53, "magnetic_order": "antiferromagnetic"}, "notes_on_the_results": {"notes": ["Every transition is moved up by 0.21 eV, which makes the least direct gap 1.15 eV, as in HSE06. That is also its band gap.", "The transition across r²SCAN+rVV10's least direct gap is forbidden or nearly so: its Kane energy 2|p|²/m is under 0.01 eV. The first transition at that point whose mean Kane energy is 1 eV or more lies 1.79 eV higher.", "Direct absorption that is under 1 per μm, but can still matter in a thick piece, begins at the least direct gap of 1.15 eV.", "The polarisations' onsets lie close together: their spread, from where one reaches 1 per μm to where all do, is 0.06 eV.", "Up to 8 eV, the mean ε₂, smoothed by 0.1 eV, has a peak of 17 at 4.6 eV.", "Light of 589 nm lies above the direct gap, so the index there is the real part of a complex one, which we haven't tested and which can change fast with the wavelength. The mean index rises by 0.3437 from 656 to 486 nm, for an Abbe number of 7.2, which doesn't count, since the crystal absorbs at or near those wavelengths.", "Sunlight (AM1.5G) offers 42.5 mA/cm² above the band gap of 1.15 eV, of which a film 500 nm thick on a mirror, with no reflection at its front, absorbs 16.0. With only the radiative loss of a perfect absorber with that gap, a film's efficiency would be 12.2%.", "The order of its spins splits polarisations that the given structure makes alike, so the spread of the onsets is unsure, and the birefringence may owe something to that order.", "The remaining notes are on the crystal's structure and ground state.", "At its size, the gap in r²SCAN+rVV10 is typically 20 to 40% too narrow, by our tests, and can be under half the real one."]}, "run_times": {"this_property": ["HSE06 single point with band energies (8 atoms, 36 k-points, bands at 3 k-points, spin-polarised): 66 s on 16 vCPUs (Intel Xeon).", "PBEsol+U single point (8 atoms, 12 k-points, spin-polarised): 5 s on 4 vCPUs (Intel Xeon).", "HSE06 single point (8 atoms, 36 k-points, spin-polarised): 23 s on 16 vCPUs (Intel Xeon).", "r²SCAN+rVV10 single point with independent-particle optics (8 atoms, 196 k-points, 128 bands, k·p interpolation between the k-points, spin-polarised): 56 s on 16 vCPUs (Intel Xeon).", "r²SCAN+rVV10 single point with independent-particle optics (8 atoms, 196 k-points, 1 k-point for the optics, 38 empty bands, spin-polarised): 36 s on 16 vCPUs (Intel Xeon).", "Together these used 49 vCPU-minutes."]}}